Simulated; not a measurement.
{"defect": "Al in place of Hf", "place": "2.4 Å from the electrode's outer plane at interface 1", "stack": "amorphous HfO₂ between TaN(001) electrodes", "series": ["Al in place of the oxide's cation, in a stack of amorphous HfO₂ between TaN(001) electrodes, by its depth", "Impurities in place of the oxide's cation at interface 1, in a stack of amorphous HfO₂ between TaN(001) electrodes, by the element", "Al in place of the oxide's cation at the interface, for amorphous HfO₂ between electrodes, by the electrode"], "model": "The clean cell has 301 atoms and an area of 126 Å², with sides of 11.2 and 11.2 Å. It repeats the electrode and the oxide with no vacuum, so it's a shorted capacitor with two interfaces, whose outer planes of metal are 18.6 Å apart. The electrode is 5 atomic planes of stoichiometric rock-salt TaN(001). It has r²SCAN's lattice. The oxide has its exact formula, with no further oxygen for the electrode. So thin a glass lies partly in layers along the electrodes. The learned potential PET-MAD melted the oxide and cooled it over 19 ps to its bulk's density, with springs that kept the electrode whole and the layers from mixing. r²SCAN took the lowest of 3 such stacks, moved oxygen between its faces and its middle to let out a frozen charge, tried 28 local disturbances on it (none of the last round lowered it by over 0.06 eV), and relaxed its atoms and period. It is one model, and a real interface has many structures. A barrier comes from a straight line through the oxide's inner potentials, extended towards the metal, though in a glass they can bend. ", "method": "Plane-wave PAW DFT, with waves that fade out about a cutoff of 510 eV and end at 561, a shifted 2×2×1 k-mesh and 0.2 eV of Gaussian smearing, extrapolated to none. The meta-GGA r²SCAN relaxed all the atoms. The screened hybrid HSE06, the meta-GGA LAK and the GGA PBEsol are single points on its structures. Each functional's last run had a search for lower electronic states, and a free spin unless a note says otherwise. A hybrid gives the oxide the widest gap of these, and is the least suited to the metal. The learned potential PET-MAD relaxed 24 starts at this site. r²SCAN relaxed 3 of the resulting forms. Before r²SCAN's lowest form was chosen, another learned potential relaxed 64 distortions of the best so far, and r²SCAN relaxed 1 of the new forms that it gave. The lattice is the clean stack's. Every formation energy includes r²SCAN's step to a 4×4×1 mesh, which is −0.01 eV. The oxide's band edges are its bulk's in the same functional, lined up by the potential at its inner atoms. A glass's lie in the tails of its bands. The cell is neutral, so any charge on the defect comes from the electrodes, whose Fermi level sets it. Every value is for this cell's 8.0 × 10¹³ defects per cm², with no correction to a lone defect. Inside the oxide that density favours smaller charges, lowers a positive defect's levels and raises a negative one's. No value has vibrations or temperature.", "known_errors": "Against 10 measured barriers for electrons, in stacks with stoichiometric interfaces, HSE06 was 1.34 eV off on average (42% of their size), mostly too low. That failed our check, as it did no better between like cases than predicting no change. Against 8 measured barriers for electrons, in stacks with oxidised interfaces, HSE06 was 0.80 eV off on average (25% of their size), mostly too low. That failed our check, as it did no better between like cases than predicting no change. A defect's shift of the barrier had the measured sign in 9 of 9 cases in HSE06, as a median over sites, though 7 of those medians were under 0.1 eV. No formation energy or size of a shift was checked. Where this model's barriers differ from a real gate's, a defect inside the oxide can take another charge there, and its energy differs by about its charge times that. In r²SCAN, doubling the cell's area (at one k-point) lowered the formation energies of charged defects inside the oxide by 0.07 to 0.21 eV in HfO₂ (four cases, averaging 3.5% of their mean size) and by 0.4 to 0.5 eV in SiO₂ (three, 23%). It moved two in amorphous Al₂O₃ by −0.1 and +0.7 eV, the second of which had rebuilt the small cell's glass, and two at an interface by up to 0.06 eV. A harder search, from other random starts, agreed within 0.02 eV in 22 of 23 sampled cases, and lowered one O vacancy in a glass by 1.4 eV (23%). Both used only PET-MAD. Further starts from another learned potential lowered 5 of 50 cases by over 0.1 eV, by a median of 0.4 eV (19%) and up to 4.8, and the method says whether this case had those. No search annealed, so a lower form can still be missed, above all in a glass.", "notes": ["In r²SCAN N105 has left its site, in the electrode's outer plane at interface 1, for a place 2.1 Å away and 1.9 Å from the electrode's outer plane at interface 1. So the values are of the defect together with that rearrangement.", "In r²SCAN the bonding also changed over 5 Å from the defect (N121–Hf183, O134–Hf210 and O169–Hf178), which is particular to this model, and the bands' shifts include that dipole."], "conventions": "A formation energy exchanges atoms with fcc Al and hcp Hf. A solid element has its r²SCAN structure and no spin, and a hybrid's energy for a metal is a doubtful zero. Edges and peaks count from the Fermi level, and the near atoms' places from the defect, with z rising through the oxide from interface 1 to 2. The barrier runs from the Fermi level to the oxide's conduction edge. The bands' shift fades towards a far electrode because the two are shorted. The barrier's shift follows that of the bands back to the nearer interface, and a positive one raises the electrode's effective work function. A peak is one in the density of Kohn–Sham states on the oxide's atoms near the defect, between −5 and +2.8 eV, and isn't a charge transition level. An orbital of both spins that lay wholly on those atoms would count as two states.", "the_site_in_the_clean_stack_in_r²SCAN": [{"atom": "Hf265", "bonds_angstrom": ["O 2.01", "O 2.10", "O 2.14", "O 2.21", "N 2.28", "O 2.42", "O 2.70"], "bader_charge": 2.52}], "agreement_of_the_functionals": {"shift_of_the_barrier": "within 0.02 eV of zero in some, with a spread of 0.08 eV, or 110% of its mean size"}, "relaxed_structure": {"r²SCAN": {"bonds_angstrom": {"Al302": {"O293": 1.76, "O181": 1.79, "O205": 1.81, "N105": 1.87}}, "new_bonds_between_host_atoms_angstrom": {"N80–Ta110": 2.33, "N105–Hf165": 2.32, "N105–Hf269": 2.1, "N121–Hf183": 2.56, "O134–Hf210": 2.57, "O161–Hf206": 2.59, "O161–Hf272": 2.31, "O233–Hf284": 2.53}, "broken_bonds_angstrom": {"Ta81–N105": 4.27, "N105–Ta109": 3.46, "N105–Ta123": 3.6, "N105–Ta130": 4.13, "Hf165–O202": 3.11, "O169–Hf178": 2.98, "Hf186–O229": 3.12, "Hf213–O233": 3.44, "O256–Hf269": 3.46}, "largest_move_of_a_host_atom_angstrom": {"within 5 Å": 2.12, "beyond": 0.49}, "near_atoms_angstrom": {"Al302": [0.0, 0.0, 0.0], "O293": [1.45, 0.74, -0.65], "O181": [0.06, -1.7, -0.53], "O205": [0.11, -0.21, 1.8], "N105": [-1.78, 0.25, -0.49], "Hf165": [-2.22, -1.99, -0.05], "O161": [1.43, 2.39, 1.34], "Ta109": [0.03, -1.69, -2.72], "O233": [-1.3, 2.28, 1.85], "Hf186": [0.24, 1.49, 2.88], "O212": [-0.66, 3.16, -0.49], "Hf269": [-2.38, 2.23, -0.14], "Ta130": [1.64, 0.97, -2.68], "O208": [2.95, -0.08, 1.57], "O264": [-1.05, -2.75, 1.6], "Hf272": [3.21, 1.48, 0.19], "O260": [1.52, -2.7, 1.84]}}}, "other_minima_without_the_electronic_search": {"r²SCAN": [{"eV_higher": 0.18, "bonded_to": "three O and one N"}, {"eV_higher": 0.35, "bonded_to": "three O and one N"}, {"eV_higher": 0.71, "bonded_to": "five O"}]}, "electrons": {"HSE06": {"oxide_edges_nearest_the_defect_in_the_clean_stack_eV": {"valence": -4.27}, "those_edges_as_the_layer_of_defects_shifts_them_eV": {"valence": -4.39, "conduction": 1.16}, "peaks_that_it_adds_in_that_gap": "none found", "bader_electrons_gained_by_the_electrode": 1.21, "bader_charges": {"Al302": 2.54, "O293": -1.51, "O181": -1.51, "O205": -1.48, "N105": -1.98}, "their_changes_from_the_clean_stack": {"O293": -0.17, "O181": -0.1, "O205": -0.12, "N105": -0.1}, "spin_on_the_near_atoms_muB": 0.0, "shift_of_the_oxide's_bands_eV_by_distance_from_that_interface": {"4 Å": -0.13, "7 Å": -0.07, "10 Å": -0.05, "12 Å": -0.02, "15 Å": -0.02}}, "LAK": {"oxide_edges_nearest_the_defect_in_the_clean_stack_eV": {"valence": -3.65}, "those_edges_as_the_layer_of_defects_shifts_them_eV": {"valence": -3.75, "conduction": 0.83}, "peaks_that_it_adds_in_that_gap": "none found", "bader_electrons_gained_by_the_electrode": 1.22, "bader_charges": {"Al302": 2.56, "O293": -1.51, "O181": -1.52, "O205": -1.49, "N105": -2.0}, "their_changes_from_the_clean_stack": {"O293": -0.17, "O181": -0.11, "O205": -0.13, "N105": -0.06}, "spin_on_the_near_atoms_muB": 0.0, "shift_of_the_oxide's_bands_eV_by_distance_from_that_interface": {"4 Å": -0.1, "7 Å": -0.06, "10 Å": -0.06, "12 Å": -0.01, "15 Å": -0.02}}, "r²SCAN": {"oxide_edges_nearest_the_defect_in_the_clean_stack_eV": {"valence": -3.52}, "those_edges_as_the_layer_of_defects_shifts_them_eV": {"valence": -3.59, "conduction": 0.86}, "peaks_that_it_adds_in_that_gap": "none found", "bader_electrons_gained_by_the_electrode": 1.2, "bader_charges": {"Al302": 2.55, "O293": -1.49, "O181": -1.5, "O205": -1.47, "N105": -1.96}, "their_changes_from_the_clean_stack": {"O293": -0.18, "O181": -0.11, "O205": -0.13, "N105": -0.11}, "spin_on_the_near_atoms_muB": 0.0, "shift_of_the_oxide's_bands_eV_by_distance_from_that_interface": {"4 Å": -0.06, "7 Å": -0.04, "10 Å": -0.04, "12 Å": 0.0, "15 Å": -0.01}}, "PBEsol": {"oxide_edges_nearest_the_defect_in_the_clean_stack_eV": {"valence": -3.16}, "those_edges_as_the_layer_of_defects_shifts_them_eV": {"valence": -3.17, "conduction": 0.72}, "peaks_that_it_adds_in_that_gap": "none found", "bader_electrons_gained_by_the_electrode": 1.16, "bader_charges": {"Al302": 2.49, "O293": -1.44, "O181": -1.45, "O205": -1.42, "N105": -1.87}, "their_changes_from_the_clean_stack": {"O293": -0.19, "O181": -0.12, "O205": -0.14, "N105": -0.11}, "spin_on_the_near_atoms_muB": 0.0, "shift_of_the_oxide's_bands_eV_by_distance_from_that_interface": {"4 Å": -0.01, "7 Å": -0.01, "10 Å": -0.02, "12 Å": 0.01, "15 Å": -0.01}}}, "run_times": ["search of the defect's forms with the learned potential PET-MAD (301 atoms): 598 s on 16 vCPUs (AMD EPYC).", "relaxation with r²SCAN, 6 runs (301 atoms): 140 to 3,200 s each on 32 vCPUs (AMD EPYC, AMD EPYC 9755, Intel Xeon).", "single point with r²SCAN, 4 runs (301 atoms): 437 to 4,428 s each on 32 vCPUs (AMD EPYC, AMD EPYC 9755).", "relaxations with a learned potential, and not DFT (301 atoms): 17 s on one shared H100.", "single point with HSE06 (301 atoms): 314 s on one H200.", "single point with HSE06 (301 atoms): 385 s on one H100.", "single point with LAK, 2 runs (301 atoms): 1,322 to 6,266 s each on 32 vCPUs (AMD EPYC, Intel Xeon).", "single point with PBEsol, 2 runs (301 atoms): 747 to 2,274 s each on 32 vCPUs (AMD EPYC, Intel Xeon)."]}